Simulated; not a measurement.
{"formula": "Pd8In2Sb", "space_group": "C2/m", "property": "plasma frequency and Fermi velocity", "method": {"name": "r²SCAN", "program": "The DFT code and BoltzTraP2 26.3.1", "known_error": "In our tests on 28 metals, its plasma frequencies missed the measured ones by 13% in the median and were mostly too high, most of all in the magnets Fe and FeSn, at 1.7 and 2.6 times the measured."}, "notes": ["BoltzTraP2 interpolated the bands from 7454 irreducible k-points. The sums over the Fermi surface are at 300 K, without spin–orbit coupling. The plasma frequency is Drude's, unscreened. All electrons are taken to have one mean free path λ, which isn't calculated. Correlations that make electrons heavier are left out."], "structure": {"cell": {"a": 14.427, "b": 4.214, "c": 6.096, "beta": 103.83}, "sites": [["Pd", "4i", 0.0919, 0, 0.4515], ["Pd", "4i", 0.1718, 0, 0.9183], ["Pd", "4i", 0.3449, 0, 0.7918], ["Pd", "4i", 0.4655, 0, 0.2579], ["In", "4i", 0.2871, 0, 0.3392], ["Sb", "2a", 0, 0, 0]], "relaxed_in": "r²SCAN", "starting_structure": "a calculated one from the Alexandria database"}, "values": {"plasma_frequency_eV": 5.48, "rms_fermi_velocity_1e5_m_per_s": 6.67, "resistivity_times_mean_free_path_1e-16_ohm_m2": 11.5, "lowest_plasma_frequency_eV": 5.28, "highest_plasma_frequency_eV": 5.78, "resistivity_times_mean_free_path_along_best_axis_1e-16_ohm_m2": 10.9, "resistivity_times_mean_free_path_along_worst_axis_1e-16_ohm_m2": 12.5}, "ground_state": {"method": "r²SCAN", "program": "dft", "energy_above_hull_meV_per_atom": 58, "magnetic_order": "none"}, "notes_on_the_results": {"notes": ["The plasma frequency is 5.78 eV along c, 5.38 along b and 5.28 normal to the bc plane, with a root mean square of 5.48. On their own k-mesh, these sums have 0.42 states per eV and atom at the Fermi level.", "The resistivity times λ is 10.9 × 10⁻¹⁶ Ω m² along b, 11.1 at 3° from c and 12.5 at 3° from the normal to the bc plane, with a harmonic mean of 11.5."]}, "run_times": {"this_property": ["r²SCAN single point with band energies, 18 runs (11 atoms, 280 k-points): from 20 s (bands at 124 k-points) to 1.7 min (bands at 858 k-points) on 16 vCPUs, summing to 11 min.", "BoltzTraP2, band interpolation and Boltzmann transport, 4 runs (11 atoms, 5 bands): from 6 s (124 irreducible k-points) to 36 s (2,573 irreducible k-points) on 4 vCPUs (AMD EPYC), summing to 62 s.", "BoltzTraP2, band interpolation and Boltzmann transport (11 atoms, 5 bands, 7,454 irreducible k-points): 2.4 min on 32 vCPUs (AMD EPYC).", "Together these used 4.3 vCPU-hours."]}}